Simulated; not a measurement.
{"formula": "MoCr", "space_group": "Imma", "property": "optical response and colour of a metal", "method": {"name": "r²SCAN", "program": "dft", "known_error": "In our tests on 21 metals, its reflectance near 633 nm missed the measured one by 4 percentage points in the median, but by 19 to 28 in copper, TiN and AuAl₂, and in an earlier test by 38 in VN."}, "notes": ["The spectrum is that of independent particles, without local fields or spin–orbit coupling. The free electrons' damping isn't calculated, but taken as 0.1 eV. The transitions between bands are smeared by 0.1 eV, and their lifetimes, which would smooth peaks and dips, are left out.", "A reflectance is a flat surface's at normal incidence, and the colour is that of its mirror reflection in daylight. They and ε are means over polarisations. The film is free-standing and has that mean ε, and the sunlight is AM1.5G. The sphere is far smaller than the wavelength, and a value for a range is a mean over photon energy.", "These are the figures of the magnetic order that is given, and can change much with that order. The plasma energy and colour can be far off if the moments are false.", "The lowest plasmon is taken as the first energy at which ε₁ rises through zero with an ε₂ under 2, or under 5 if that zero is sharp. The strongest peak of energy loss can lie far higher. Over 8 eV ε₁ often grazes zero, so the plasmon can be many eV wide, and another zero could have counted. Its energy hasn't been tested against measurement.", "The remaining notes are on the crystal's structure and ground state.", "r²SCAN puts the magnetic metals Cr, Fe and Co too low in energy beside many of their compounds, so one that has been made can seem unstable, most of all where that element is among its competing phases.", "r²SCAN can give a metal moments that are too large, or that the real one lacks, and can choose the wrong order."], "values": {"unscreened_plasma_energy_of_free_electrons_eV": 4.79, "least_unscreened_plasma_energy_over_polarisations_eV": 4.11, "polarisation_of_plasmon_and_onset": "along a", "lowest_plasmon_eV": 10.83, "interband_onset_eV": null, "reflectance_percent": {"450 nm": 59, "550 nm": 62, "633 nm": 65, "650 nm": 66}, "permittivity_at_633_nm": {"ε1": 4.3, "ε2": 47}, "interband_ε2": {"0.5 eV": 31, "0.75 eV": 23, "1 eV": 23, "1.25 eV": 31, "1.5 eV": 39, "2 eV": 44, "3 eV": 28, "5 eV": 15}, "colour_CIELAB": {"L*": 83, "a*": 1, "b*": 3, "C*": 3}, "sunlight_absorbed_by_an_opaque_piece_percent": 39, "daylight_through_a_10_nm_film_percent": 10, "width_of_hyperbolic_range_eV": 0.0, "absorption_of_a_small_sphere_in_water_um2_per_um3": {"400 to 700 nm": 7.6, "700 to 1350 nm": 2.3}, "mean_interband_ε2_from_800_to_2500_nm": 28}, "structure": {"cell": {"a": 3.057, "b": 4.281, "c": 8.612}, "sites": [["Mo", "4e", 0, 0.25, 0.1268], ["Cr", "4e", 0, 0.25, 0.6226]], "relaxed_in": "r²SCAN", "starting_structure": "a calculated one from the Alexandria database"}, "ground_state": {"method": "r²SCAN", "program": "dft", "energy_above_hull_meV_per_atom": 161, "magnetic_order": "antiferromagnetic"}, "notes_on_the_results": {"notes": ["The free electrons' plasma energy is 4.79 eV (5.1 along a, 5.1 along b and 4.1 along c). The plasmon is given for light polarised along a, where the crystal conducts best. That polarisation's ε₁ first rises through zero at 0.78 eV, but with an ε₂ of 22 that is too damped to count as a plasmon. The lowest zero that is sharp, or has little loss, is the plasmon at 10.83 eV.", "Up to 8 eV, the mean ε₂ of the transitions between bands has local peaks of 32 at 0.5 eV and 55 at 1.8 eV. For light polarised along a, the ε₂ of the transitions between bands is already over 1 at 0.3 eV, the lowest energy that is looked at, so no onset is given. A clear window, in which it stays under 1 just above the plasmon, is looked for only where the plasmon lies under 5 eV.", "At 633 nm, depending on the polarisation, it reflects 65% along a, 63% along b and 67% along c, a contrast of 4 points.", "The absorption of a small sphere of it in water has no strong, clear peak between 0.5 and 5 eV, but rises to 28 μm² per μm³ by 5 eV. The sphere's plasmon needs ε₁ near −3.5 and a small ε₂.", "From 2.02 eV to 3.63 eV, ε₁ is negative for one polarisation and positive for another, and that is the widest of several such stretches. But to count as hyperbolic it has to be larger in size than ε₂ in both, and no such range is 0.05 eV wide. Within that stretch it comes nearest at 2.32 eV, where ε is 1.9 + 40i along a, 4.8 + 32i along b and −3.0 + 34i along c.", "The remaining notes are on the crystal's structure and ground state.", "Another structure of this formula, one from the Materials Project in space group Cmmm, lies 33 meV per atom below the crystal."]}, "run_times": {"this_property": ["r²SCAN single point with independent-particle optics (8 atoms, 792 k-points, 396-point k-mesh for the optics, 134 bands, k·p interpolation between the k-points, spin-polarised): 82 s on 16 vCPUs (Intel Xeon)."]}}